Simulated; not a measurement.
{"formula": "RbNdTe4", "space_group": "P4/nbm", "property": "phonon spectrum", "method": {"name": "harmonic phonons by finite displacements in r²SCAN+rVV10", "program": "Our DFT code for the forces and phonopy 4.13 for the interpolation, with our own scripts for the force constants and sums", "known_error": "In our tests of r²SCAN on insulators without moments, the highest optical frequency at Γ, without any longitudinal shift, was typically 1.3% from the measured one (91 crystals) and the entropy at 298 K 1.2% (62), with nine in ten within about 6 and 4%, but one soft polar mode was 30% too low."}, "notes": ["The force constants are from frozen waves at 6 distinct wavevectors, on a superlattice that is at least 13 Å across.", "The LO–TO splitting is from Born charges and ε∞ found by perturbation theory in our DFT code with r²SCAN.", "The sums over the modes are given whether or not the crystal survives to each temperature, and leave out anharmonicity and thermal expansion.", "The sums also lack the part of the 4f electrons that are held in the core.", "An instability between the calculated wavevectors could be missed, as could a weak one to a uniform strain.", "The Debye temperature is that of a Debye spectrum with the same mean frequency, and can lie far from the usual one, which rests on the sound waves.", "The dispersion's lines are in the reciprocal axes of the conventional cell, and run from Γ up to the wave that doubles the primitive cell. A point with * is interpolated, which is least sure for the lowest branches, and can make a real mode imaginary. At ζ = 0 the longitudinal modes have their shift for that direction.", "Our tests of these vibrations against measurement had no crystal with a partly filled 4f shell in the core.", "The values leave out spin–orbit coupling.", "The remaining notes are on the crystal's structure and ground state.", "Nd is calculated as trivalent, with its 4f electrons held in the core, so their moment and levels are left out. Its PAW file is pslibrary's, regenerated with an added f projector that was set by agreement with VASP.", "Without spin–orbit coupling, a narrow gap in r²SCAN+rVV10 of a compound of Sb, Te, Hg or Tl can be too wide as well as too narrow.", "The ground state's values with spin–orbit coupling are our DFT code's without it, plus the changes that VASP finds in r²SCAN, since our DFT code can't add it with our PAW files that hold 4f electrons in the core."], "structure": {"origin_choice": 2, "cell": {"a": 6.939, "c": 9.04}, "sites": [["Rb", "2a", 0.25, 0.25, 0], ["Nd", "2b", 0.25, 0.25, 0.5], ["Te", "8m", 0.1076, 0.8924, 0.2904]], "relaxed_in": "r²SCAN+rVV10", "starting_structure": "a measured one from the Crystallography Open Database"}, "values": {"has_imaginary_modes": false, "highest_frequency_cm-1": 180, "optical_frequencies_at_gamma_cm-1": [31, 49, 49, 56, 56, 59, 59, 72, 76, 77, 77, 80, 80, 84, 86, 86, 87, 89, 95, 95, 95, 108, 112, 120, 128, 128, 130, 130, 136, 170, 171, 178, 180], "frequencies_at_zone_boundary_cm-1": {"Z": [21, 21, 35, 37, 48, 48, 54, 54, 56, 56, 72, 72, 74, 74, 74, 76, 81, 81, 93, 93, 93, 93, 100, 108, 112, 114, 116, 128, 128, 129, 129, 140, 170, 171, 178, 180], "R": [33, 33, 49, 49, 51, 51, 55, 55, 61, 61, 63, 63, 75, 75, 83, 83, 85, 85, 86, 86, 92, 92, 96, 96, 100, 100, 120, 120, 131, 131, 136, 136, 175, 175, 176, 176], "X": [40, 40, 50, 50, 54, 54, 56, 56, 56, 56, 67, 67, 68, 68, 73, 73, 83, 83, 90, 90, 94, 94, 99, 99, 100, 100, 121, 121, 132, 132, 136, 136, 175, 175, 176, 176], "M": [42, 42, 45, 45, 45, 45, 52, 52, 55, 55, 68, 68, 70, 70, 75, 75, 83, 83, 87, 87, 94, 94, 100, 100, 103, 103, 125, 125, 129, 129, 132, 132, 172, 172, 174, 174], "A": [45, 45, 51, 51, 52, 52, 57, 57, 58, 58, 58, 58, 62, 62, 70, 70, 82, 82, 92, 92, 97, 97, 99, 99, 104, 104, 124, 124, 128, 128, 130, 130, 172, 172, 174, 174]}, "dispersion_cm-1": {"(ζ, 0, 0)": {"ζ = 0": [0, 0, 0, 31, 49, 49, 56, 56, 59, 60, 72, 76, 77, 77, 80, 81, 84, 86, 86, 87, 89, 95, 95, 95, 108, 113, 120, 128, 128, 130, 136, 145, 170, 171, 178, 180], "ζ = 1/4*": [15, 27, 38, 43, 48, 51, 54, 56, 58, 59, 65, 73, 73, 73, 75, 80, 84, 85, 92, 92, 92, 93, 95, 98, 102, 107, 120, 127, 127, 132, 135, 141, 171, 172, 178, 179], "ζ = 1/2": [40, 40, 50, 50, 54, 54, 56, 56, 56, 56, 67, 67, 68, 68, 73, 73, 83, 83, 90, 90, 94, 94, 99, 99, 100, 100, 121, 121, 132, 132, 136, 136, 175, 175, 176, 176]}, "(ζ, ζ, 0)": {"ζ = 0": [0, 0, 0, 31, 49, 49, 56, 56, 59, 60, 72, 76, 77, 77, 80, 81, 84, 86, 86, 87, 89, 95, 95, 95, 108, 113, 120, 128, 128, 130, 136, 145, 170, 171, 178, 180], "ζ = 1/4*": [26, 26, 46, 46, 48, 54, 56, 56, 58, 59, 62, 64, 72, 73, 77, 77, 80, 87, 88, 93, 94, 96, 97, 99, 101, 103, 120, 125, 129, 132, 132, 139, 171, 173, 177, 177], "ζ = 1/2": [42, 42, 45, 45, 45, 45, 52, 52, 55, 55, 68, 68, 70, 70, 75, 75, 83, 83, 87, 87, 94, 94, 100, 100, 103, 103, 125, 125, 129, 129, 132, 132, 172, 172, 174, 174]}, "(0, 0, ζ)": {"ζ = 0": [0, 0, 0, 31, 49, 49, 56, 56, 59, 59, 72, 76, 77, 77, 80, 80, 84, 86, 86, 87, 89, 95, 95, 108, 109, 113, 120, 128, 128, 130, 130, 141, 170, 171, 178, 180], "ζ = 1/4*": [14, 14, 23, 34, 50, 50, 53, 53, 58, 58, 72, 75, 75, 76, 76, 82, 82, 82, 88, 88, 95, 95, 95, 108, 112, 112, 118, 128, 128, 130, 130, 141, 170, 171, 178, 180], "ζ = 1/2": [21, 21, 35, 37, 48, 48, 54, 54, 56, 56, 72, 72, 74, 74, 74, 76, 81, 81, 93, 93, 93, 93, 100, 108, 112, 114, 116, 128, 128, 129, 129, 140, 170, 171, 178, 180]}}, "density_of_states": {"bin_width_cm-1": 10, "percent_of_modes": [0, 1, 2, 3, 8, 13, 8, 9, 11, 11, 7, 2, 7, 8, 0, 0, 0, 11, 0]}, "mean_frequency_cm-1": 92, "mean_frequency_by_element_cm-1": {"Rb": 71, "Nd": 104, "Te": 94}, "debye_temperature_of_the_mean_frequency_K": 177, "widest_gap_cm-1": 25, "branch_groups": [{"branches": 32, "range_cm-1": [0, 145], "kinetic_energy_percent": {"Te": 63, "Rb": 19, "Nd": 19}}, {"branches": 4, "range_cm-1": [170, 180], "kinetic_energy_percent": {"Te": 99}}], "zero_point_energy_meV_per_atom": 17.1, "vibrational_free_energy_meV_per_atom": {"50 K": 15, "100 K": 7, "200 K": -26, "298 K": -70, "600 K": -250, "1000 K": -549}, "vibrational_entropy_J_per_K_mol_atoms": {"50 K": 9.8, "100 K": 22.5, "200 K": 38.3, "298 K": 48.0, "600 K": 65.3, "1000 K": 78.0}, "isochoric_heat_capacity_J_per_K_mol_atoms": {"50 K": 14.7, "100 K": 21.2, "200 K": 23.9, "298 K": 24.5, "600 K": 24.8, "1000 K": 24.9}, "isochoric_specific_heat_at_298_K_J_per_g_K": 0.198, "mean_on_site_force_constant_N_per_m": {"Rb": 27, "Nd": 104, "Te": 81}, "rms_displacement_along_one_axis_at_298_K_Å": {"Rb": 0.156, "Nd": 0.112, "Te": 0.122}, "rms_displacement_along_one_axis_at_0_K_Å": {"Rb": 0.056, "Nd": 0.038, "Te": 0.042}, "rms_displacement_by_axis_at_298_K_Å": {"Rb": {"c": 0.135, "perpendicular to c": 0.166}, "Nd": {"c": 0.131, "perpendicular to c": 0.101}, "Te": {"c": 0.136, "perpendicular to c": 0.114}}}, "ground_state": {"method": "r²SCAN+rVV10", "program": "our DFT code", "energy_above_hull_meV_per_atom": 0, "magnetic_order_without_4f_moments": "none"}, "notes_on_the_results": {"notes": ["The optical frequencies at Γ are without the shift of the longitudinal modes, which takes none above the highest.", "The zone's boundary is listed only where a wave doubles the cell. The softest mode there has 77% of its kinetic energy on Te and 23% on Nd, and moves the atoms mostly perpendicular to c."]}, "run_times": {"this_property": ["Our DFT code, r²SCAN+rVV10 single point, 28 runs: from 24 s (12 atoms, 6×6×6 k-mesh) to 2.8 min (24 atoms, 108 k-points) on 16 vCPUs (AMD EPYC), summing to 54 min.", "Our DFT code, r²SCAN DFPT permittivity and Born charges with their ground state (12 atoms, 64 k-points, 240-point k-mesh for the field's response in a reduced basis): 7.0 min on 16 vCPUs (AMD EPYC).", "phonopy, phonon spectrum and thermal properties from given force constants (12 atoms): 3 s on 4 vCPUs (AMD EPYC).", "phonopy, phonon density of states from given force constants (12 atoms): 2 s on 4 vCPUs (AMD EPYC).", "phonopy, phonon dispersion from given force constants (12 atoms): 2 s on 4 vCPUs (AMD EPYC).", "Together these used 16 vCPU-hours."]}}